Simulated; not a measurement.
{"property": "how strain changes a hop's barrier", "host": "zinc-blende BN", "formula": "BN", "defect": "an interstitial Zr", "symbol": "Zr_i", "method": "Plane-wave PAW DFT, in a supercell of 256 sites with one k-point away from Γ, Gaussian smearing of 0.01 eV and no symmetry, at 0 K and without vibrations, dispersion or spin–orbit coupling. The starts are the lowest form and the highest saddle of the lowest path for long-range travel that a search with elastic bands had found in r²SCAN, without strain and with an older build. r²SCAN relaxed the atoms to 0.005 eV/Å without strain, and to 0.01 at each strain of the series. The saddle, to twice those forces, came from a minimum-mode search that tested its curvature and order once but not its ends, and was mostly followed by relaxations across that mode and our own Newton steps along it. HSE06 and PBEsol each moved the atoms again, without strain. Each method has its own lattice and elastic constants, and its cutoff's middle is 570 eV in r²SCAN, 510 eV in HSE06 and 510 eV in PBEsol. Each relaxed cell was searched for lower electronic states. A strained one starts from the unstrained structure and magnetic order, so another form may come lower under strain. Dipoles come from the stress less the perfect supercell's, averaged over the defect's own symmetry. Charged formation energies have Kumagai and Oba's correction, with r²SCAN's static permittivity and its slope in the strain. Their dipoles take the band edge's own slope, in place of the program's estimated offset. A barrier is a plain difference of energies.", "known_error": "This kind missed its check against measurements. The main methods missed five measured migration volumes, all small, by 93% of their mean size on average. Only one was in a host with a gap, germanium, where r²SCAN has the right sign but over twice the size. No saddle's anisotropy was checked. A migration volume can depend on the supercell's size, mostly in oxides and Ge. In r²SCAN a larger supercell changed 13 of 77 migration volumes by over 10% and 0.5 Å³, with a median of 19% among those. Ten of them were among the 32 in oxides, and two among the five in Ge.", "definitions": "Strain and stress are positive in tension. The conventional cell's a lies along x and its b in the plane of x and y, and tensors are listed as xx, yy, zz, yz, xz and xy. The elastic dipole is minus the formation energy's slope in the strain, with the atoms' chemical potentials fixed. The relaxation volume is that energy's slope in the pressure, where 1 Å³ is 6.24 meV/GPa. It's the crystal's change of volume at a fixed number of sites. An atom's listed neighbours are only its nearest, and may leave out bonds that are over about a tenth longer. A charged defect's values depend on where its electrons go, and have the Fermi level tied to the valence band's top unless they name the conduction band. Where a strain splits either edge, dipoles and slopes take its mean. The barrier is the saddle's energy over the lowest form's, which needn't lie beside it, and leaves out the defect's formation. The migration dipole is the saddle's less the mean over the lowest form's orientations, and a positive migration volume means that pressure raises the barrier. Under biaxial strain the crystal is a film on the named plane with a free face, and under uniaxial stress a bar along the named direction with free sides, both by linear elasticity. Slopes are for the printed orientation under each equivalent plane or direction. The series takes at each sign the one that lowers the energy most, as if the defect could turn, and does so for the form and the saddle separately, so it gives the easiest copy of this hop, which needn't be enough for long-range travel. The barrier's slopes hold only while a strain splits the lowest form's orientations by less than kT.", "notes": ["In its lowest form the added Zr has taken a site of B, and the lattice nearby has made room for the B that it ousted.", "This charge needn't be the stable one at a given Fermi level."], "host_crystal": {"space_group": "F-43m", "a_b_c_Å": {"r²SCAN": [3.61, 3.61, 3.61], "HSE06": [3.596, 3.596, 3.596], "PBEsol": [3.606, 3.606, 3.606]}, "volume_per_atom_Å3": {"r²SCAN": 5.88, "HSE06": 5.81, "PBEsol": 5.86}, "bulk_modulus_GPa": {"r²SCAN": 390, "HSE06": 404, "PBEsol": 386}, "elastic_constants_in_r²SCAN_GPa": {"C11": 823, "C12": 174, "C44": 467}, "band_gap_eV": {"r²SCAN": 5.0, "HSE06": 5.8, "PBEsol": 4.29}, "gap_under_pressure_meV_per_GPa": {"r²SCAN": 3.3, "HSE06": 3.3, "PBEsol": 2.7}}, "lowest_form": {"charge": 2, "net_spin_μB": 0, "structure_in_r²SCAN": {"point_group_within_0.04_Å": "m", "in_words": "One Zr has 4 N at 1.92 to 1.95 Å, 2 B at 2.46 to 2.47 Å and 11 B at 2.65 to 2.76 Å, and lies 0.16 Å from a site of B, which in the perfect crystal has 4 neighbours at a mean 1.56 Å. One B lies between the sites, with 2 N at 1.35 to 1.42 Å and 1 B at 1.47 Å. One B has 2 N at 1.43 Å and 1 B at 1.47 Å, and lies 0.69 Å from a site of B, which in the perfect crystal has 4 neighbours at a mean 1.56 Å. The host's other largest moves are N by 0.64 Å, N by 0.35 Å and N by 0.35 Å.", "nearest_atoms_Å": ["B -0.55 -0.55 -0.75", "B -0.56 -0.56 0.72", "Zr 1.11 1.11 0.03", "N 0.25 0.25 -1.50", "N -1.53 -1.53 -1.04", "N 0.36 -1.56 1.15", "N -1.56 0.36 1.15", "N 2.31 0.12 1.15", "N 0.12 2.31 1.15", "N 2.26 2.26 -1.05", "B -0.65 1.28 -2.02", "B 1.28 -0.65 -2.02", "B -0.65 1.31 2.02", "B 1.31 -0.65 2.02", "B 3.09 -0.64 0.07", "B -0.64 3.09 0.07", "B 3.09 1.23 -1.85", "B 1.23 3.09 -1.85", "B 3.09 1.20 1.92", "B 1.20 3.09 1.92"]}, "elastic_dipole_eV": {"r²SCAN": [55.8, 55.8, 89.7, -2.4, -2.4, -5.7], "HSE06": [56.4, 56.4, 89.7, -2.6, -2.6, -5.8], "PBEsol": [54.0, 54.0, 84.9, -2.8, -2.8, -6.5]}, "relaxation_volume_Å3": {"r²SCAN": 27.5, "HSE06": 26.8, "PBEsol": 26.7}, "relaxation_volume_with_the_Fermi_level_at_the_conduction_band_Å3": {"r²SCAN": 28.6, "HSE06": 27.8, "PBEsol": 27.5}}, "saddle": {"charge": 2, "net_spin_μB": 0, "structure_in_r²SCAN": {"point_group_within_0.04_Å": "1", "in_words": "One Zr lies between the sites, with 1 N at 1.78 Å, 2 B at 2.00 Å, 4 N at 2.02 to 2.22 Å, 2 B at 2.24 to 2.25 Å and 1 N at 2.52 Å. One B lies between the sites, with 2 N at 1.39 to 1.43 Å and 1 Zr at 2.00 Å. A site of B, which in the perfect crystal has 4 neighbours at a mean 1.56 Å, is empty, with 4 N at 1.73 to 1.99 Å from its middle. The host's other largest moves are N by 0.61 Å, B by 0.50 Å, N by 0.34 Å and N by 0.32 Å.", "nearest_atoms_Å": ["B 0.08 -0.91 -0.43", "Zr 0.08 0.82 0.56", "N -1.16 -0.97 -1.07", "N 0.77 -1.14 0.80", "N -1.68 1.00 0.79", "N 0.95 1.17 -1.23", "B 0.05 2.23 1.98", "N 0.81 1.03 2.64", "N 0.81 2.90 0.80", "B 1.81 1.98 -0.25", "B 1.82 0.13 1.80", "N 2.59 0.99 0.77"]}, "Bader_charges_and_volumes_in_r²SCAN": "Zr +1.67 e and 9.2 Å³; B +1.81 e and 2.6 Å³", "elastic_dipole_eV": {"r²SCAN": [69.5, 65.6, 54.7, 3.8, -3.9, 9.8], "HSE06": [69.0, 64.2, 54.1, 2.5, -4.2, 8.9], "PBEsol": [66.1, 61.0, 51.8, 3.3, -3.8, 7.9]}, "relaxation_volume_Å3": {"r²SCAN": 26.0, "HSE06": 24.7, "PBEsol": 24.7}, "relaxation_volume_with_the_Fermi_level_at_the_conduction_band_Å3": {"r²SCAN": 27.0, "HSE06": 25.8, "PBEsol": 25.6}}, "hop": {"largest_moves_between_its_ends": "B by (0.4, -1.3, -1.3) Å, Zr by (-0.1, -1.0, -1.0) Å and B by (-0.8, 0.1, 0.1) Å", "barrier_eV": {"r²SCAN": 3.73, "HSE06": 3.7, "PBEsol": 3.1}, "migration_dipole_eV": {"r²SCAN": [2.4, -1.4, -12.3, 3.8, -3.9, 9.8], "HSE06": [1.6, -3.2, -13.4, 2.5, -4.2, 8.9], "PBEsol": [1.9, -3.2, -12.4, 3.3, -3.8, 7.9]}, "migration_volume_Å3": {"r²SCAN": -1.5, "HSE06": -2.0, "PBEsol": -1.9}, "slopes_of_the_barrier": {"meV_per_%_of_biaxial_strain": {"(0 0 1)": {"r²SCAN": -62, "HSE06": -43, "PBEsol": -44}, "(0 1 0)": {"r²SCAN": 93, "HSE06": 104, "PBEsol": 90}, "(1 0 0)": {"r²SCAN": 148, "HSE06": 173, "PBEsol": 165}}, "meV_per_%_of_strain_under_uniaxial_stress": {"[1 1 0]": {"r²SCAN": -129, "HSE06": -109, "PBEsol": -100}, "[1 -1 0]": {"r²SCAN": 66, "HSE06": 66, "PBEsol": 56}, "[1 0 -1]": {"r²SCAN": 8, "HSE06": 11, "PBEsol": 8}, "[0 1 1]": {"r²SCAN": 36, "HSE06": 62, "PBEsol": 51}, "[0 1 -1]": {"r²SCAN": 112, "HSE06": 112, "PBEsol": 116}, "[1 0 1]": {"r²SCAN": 85, "HSE06": 94, "PBEsol": 83}}}, "classical_rates_with_an_assumed_prefactor_of_1e13_per_s": {"at_400_°C": {"log10_of_hops_per_s": {"r²SCAN": -14.9, "HSE06": -14.7, "PBEsol": -10.2}, "factor_at_1_GPa_of_pressure": {"r²SCAN": 1.2, "HSE06": 1.2, "PBEsol": 1.2}, "range_of_the_methods_in_decades": 4.7}}}, "agreement_of_the_methods": "Each of the defect's volumes and slopes has 3 methods. Of the 14 that aren't close to zero, they agree on every sign, and their range is a median 14% of the largest size.", "series_in_r²SCAN": {"hydrostatic_pressure": {"volume_change_%": [-1.5, 0.0, 1.5], "pressure_GPa": [6.04, 0.0, -5.69], "lowest_form": {"mean_distance_from_Zr_to_its_4_nearest_N_Å": [1.929, 1.936, 1.943]}, "saddle": {"mean_distance_from_Zr_to_its_1_nearest_N_Å": [1.772, 1.783, 1.796]}, "barrier_eV": [3.67, 3.733, 3.782]}, "biaxial_strain_on_(0 0 1)_unless_another_is_named": {"strain_%": [-2.0, -1.0, 0.0, 1.0, 2.0], "stress_GPa": [-19.91, -9.59, 0.0, 8.9, 17.17], "volume_change_per_unit_strain": 1.58, "lowest_form": {"plane": ["(0 0 1)", "(0 0 1)", null, "(0 1 0)", "(0 1 0)"], "mean_distance_from_Zr_to_its_4_nearest_N_Å": [1.921, 1.928, 1.936, 1.944, 1.951]}, "saddle": {"plane": ["(1 0 0)", "(1 0 0)", null, "(0 0 1)", "(0 0 1)"], "mean_distance_from_Zr_to_its_1_nearest_N_Å": [1.76, 1.77, 1.783, 1.797, 1.811]}, "barrier_eV": [4.03, 3.892, 3.733, 3.833, 3.936]}, "uniaxial_stress_along_[1 1 0]_unless_another_is_named": {"strain_%": [-1.0, 0.0, 1.0], "stress_GPa": [-9.6, 0.0, 8.99], "volume_change_per_unit_strain": 0.79, "lowest_form": {"direction": ["[1 1 0]", null, "[1 0 -1]"], "mean_distance_from_Zr_to_its_4_nearest_N_Å": [1.934, 1.936, 1.939]}, "saddle": {"direction": ["[0 1 -1]", null, "[1 1 0]"], "mean_distance_from_Zr_to_its_1_nearest_N_Å": [1.782, 1.783, 1.792]}, "barrier_eV": [3.852, 3.733, 3.71]}}, "run_times": ["r²SCAN relaxation and search for lower states of the perfect supercell, in the DFT code (256 atoms): 100 s on 8 vCPUs (AMD EPYC).", "r²SCAN relaxation and search for lower states, in the DFT code (257 atoms): 747 s on 8 vCPUs (Intel Xeon).", "r²SCAN relaxations and searches for lower states under strain of the perfect supercell, in the DFT code, 7 runs (256 atoms): 153 to 431 s each on 8 vCPUs (AMD EPYC).", "r²SCAN relaxations and searches for lower states under strain, in the DFT code (257 atoms): 3,598 s on 8 vCPUs (Intel Xeon).", "r²SCAN saddle search and search for lower states, in the DFT code (257 atoms): 692 s on 8 vCPUs (AMD EPYC).", "r²SCAN saddle searches and searches for lower states under strain, in the DFT code (257 atoms): 6,040 s on 8 vCPUs (Intel Xeon).", "HSE06 relaxation and search for lower states of the perfect supercell, in the DFT code (256 atoms): 29 s on one H200.", "HSE06 relaxation and search for lower states, in the DFT code (257 atoms): 34 s on one H100.", "HSE06 saddle search and search for lower states, in the DFT code (257 atoms): 35 s on one H100.", "PBEsol relaxation and search for lower states of the perfect supercell, in the DFT code (256 atoms): 63 s on 8 vCPUs (AMD EPYC).", "PBEsol relaxation and search for lower states, in the DFT code (257 atoms): 231 s on 8 vCPUs (Intel Xeon).", "PBEsol saddle search and search for lower states, in the DFT code (257 atoms): 224 s on 8 vCPUs (Intel Xeon)."]}